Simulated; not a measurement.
{"formula": "Ca4CuAg", "space_group": "C2/c", "property": "electric field gradients and quadrupole couplings", "method": {"name": "r²SCAN", "program": "dft", "known_error": "In our tests on 74 crystals, 83 quadrupole couplings of various elements lay typically 10% from the measured ones, and within 25% four times in five, though small ones can be far off."}, "notes": ["The gradients are for atoms at rest. Vzz is the tensor's principal value of largest size. A coupling is the size of eQVzz/h, for the isotope's tabulated quadrupole moment Q (Stone, IAEA, INDC(NDS)-0833, 2021). A site's number counts its element's sites in the structure's order."], "caution": "Some of these results are doubtful; see the notes after them.", "structure": {"cell": {"a": 9.465, "b": 13.861, "c": 6.764, "beta": 124}, "sites": [["Ca", "8f", 0.1242, 0.1792, 0.0971], ["Ca", "8f", 0.2024, 0.4399, 0.2713], ["Cu", "4e", 0, 0.0005, 0.25], ["Ag", "4e", 0, 0.6346, 0.25]], "relaxed_in": "r²SCAN", "starting_structure": "a calculated one from the Alexandria database"}, "values": {"sites": {"Ca1": {"Vzz_1e21_V_per_m2": -0.89, "asymmetry": 0.58, "isotope": "43Ca", "quadrupole_coupling_size_MHz": 0.876, "highest_NQR_line_MHz": 0.181}, "Ca2": {"Vzz_1e21_V_per_m2": -2.06, "asymmetry": 0.93, "isotope": "43Ca", "quadrupole_coupling_size_MHz": 2.03, "highest_NQR_line_MHz": 0.396}, "Cu": {"Vzz_1e21_V_per_m2": 1.88, "asymmetry": 0.59, "Vzz_axis": "at 39° to its shortest bond (to Ca)", "isotope": "63Cu", "quadrupole_coupling_size_MHz": 9.98, "highest_NQR_line_MHz": 5.27}, "Ag": {"Vzz_1e21_V_per_m2": 1.23, "asymmetry": 0.21}}}, "ground_state": {"method": "r²SCAN", "program": "dft", "energy_above_hull_meV_per_atom": 50, "magnetic_order": "none"}, "notes_on_the_results": {"notes": ["At Cu, a coarser mesh of k-points changes the gradient by 7%.", "By Löwdin's projections, Cu's d orbitals hold 9.78 electrons, and dxy + dx²−y² − (dxz + dyz)/2 − dz² is +0.01, with z along the axis of Vzz. These counts move charge from anions to cations, so they compare only between sites with like neighbours, and to about 0.03 electron. A positive imbalance makes Vzz more positive, but uneven p orbitals, which aren't counted, often outweigh it.", "At Ca1, Ca2 and Ag, a coarser mesh of k-points may change the gradient by up to a quarter, or by 0.04 × 10²¹ V/m² where it is small.", "Where the asymmetry is near 1, Vzz's sign and axis say little."]}, "run_times": {"this_property": ["r²SCAN single point with electric field gradients, 2 runs (12 atoms): 16 s (240 k-points) and 26 s (504 k-points) on 16 vCPUs (AMD EPYC).", "r²SCAN single point (12 atoms, 240 k-points): 21 s on 16 vCPUs (AMD EPYC).", "Together these used 17 vCPU-minutes."]}}